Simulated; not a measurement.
{"formula": "YSc3", "space_group": "Imm2", "property": "magnetic ground state among collinear orders", "method": {"name": "r²SCAN", "program": "dft", "known_error": "On metals with no moment on V to Ni or in an f shell in our tests, it told rightly whether a magnet has a net moment or is an antiferromagnet in 4 of 7, gave moments to 7 of 18 that have no magnetic order, and made weak magnets' moments several times too large. Its competing phases and elements may have used any of our builds. Put on one zero, their energies agreed within 0.13 meV per atom in nine of ten, but about one magnetic run in fifty ended in another state."}, "notes": ["The moments are spins alone, and a site's is that within a sphere whose radius is about 0.4 of its atom's shortest bond.", "A label such as Sc1 counts that element's sites, in the structure's order.", "r²SCAN can give a metal moments that are too large, or that the real one lacks, and can choose the wrong order."], "caution": "Some of these results are doubtful; see the notes after them.", "values": {"magnetic_order": "ferromagnetic", "kind_of_order_is_decided_in_this_method": true, "net_moment_μB_per_formula_unit": 2.68, "magnetisation_T": 0.29, "site_moments_μB": {"Y": 0.31, "Sc1": 0.45, "Sc2": 0.48}, "spin_polarisation_at_fermi_level_percent": -10, "list_of_orders": [{"order": "parallel spins", "energy_meV_per_magnetic_atom": 0}, {"order": "spins opposed in all of the Sc1–Y pairs at 5.48 Å (0.4 μB on only 1/3 of the Sc)", "energy_meV_per_magnetic_atom": 12.4}, {"order": "spins opposed in half of the Sc1–Sc2 pairs at 3.32 Å (no moment on Y and 0.2 μB on only 2/3 of the Sc)", "energy_meV_per_magnetic_atom": 24}]}, "structure": {"cell": {"a": 3.389, "b": 10.956, "c": 5.839}, "sites": [["Y", "2a", 0, 0, 0], ["Sc", "2b", 0, 0.5, 0.0054], ["Sc", "4d", 0, 0.2454, 0.3394]], "relaxed_in": "r²SCAN", "starting_structure": "a calculated one from the Alexandria database"}, "ground_state": {"method": "r²SCAN", "program": "dft", "energy_above_hull_meV_per_atom": 40}, "notes_on_the_results": {"notes": ["By their coarse meshes of k-points, the list's energies can be several meV off.", "The polarisation is averaged over about 0.1 eV, and is negative since it favours the minority spin.", "Another structure of this formula, one built by analogy with a form of Lu₃Y, in space group P6_3/mmc, lies 16 meV per atom below the crystal.", "This is the lowest state found from 14 collinear starts. The list's distances and energies, per Y or Sc atom, are from rougher runs with fewer k-points, on the structure relaxed from parallel spins. With the two compared states relaxed and with the full k-points, the best other state lies 11.9 meV per Y or Sc atom higher. The list leaves out the state without moments, which lies at +34."]}}